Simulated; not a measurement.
{"formula": "NiRhSi2", "space_group": "P4mm", "property": "orbital make-up of the electronic states", "method": {"name": "r²SCAN, with Löwdin's projections of the states", "program": "our DFT code", "known_error": "In our tests on 61 crystals, our DFT code and VASP agreed within 0.05 eV on a centre and 1 point on a share nine times in ten, but another choice of orbitals often changes a share by 10 to 60% of itself, and typically moves a centre by 0.1 eV, or by 0.3 for an early metal's d and 0.7 for a metal's p."}, "notes": ["Our DFT code projects the states on free atoms' orbitals, made orthogonal by Löwdin's method, and our own script averages over energy, so counts and shares are approximate.", "A shell's centre is the mean energy of the middle 80% of its filled states, over all its element's atoms, and its marks are the means around their 10% and 90% points. Its count includes its share of the bonds, so a formally empty shell has one too.", "Energies are from the Fermi level, and states are counted down to −12 eV, or −17 for Si 3p. A shell may have gaps between its marks, so its centre is a mean and needn't be a level. Weight in a distant band can pull a mark far out, and the centre too.", "Densities of states are of both spins, and are converged to about 5%, except beside narrow peaks and in dips. Those at the Fermi level are averaged over about 0.1 eV, so beside a steep edge they take in its tail.", "The rest of the states lies in shells that aren't named, such as most elements' outer s, or in no orbital, as between the atoms. Most metals' empty p shells aren't projected on, so their neighbours' counts and shares take in part of that weight."], "values": {"filled_shells": {"Ni 3d": {"electrons_per_atom": 8.9, "centre_eV": -2.27, "lower_mark_eV": -4.2, "upper_mark_eV": -1.0}, "Rh 4d": {"electrons_per_atom": 8.4, "centre_eV": -3.36, "lower_mark_eV": -6.2, "upper_mark_eV": -0.9}, "Si 3p": {"electrons_per_atom": 2.7, "centre_eV": -4.75, "lower_mark_eV": -9.5, "upper_mark_eV": -1.3}}, "states_at_the_fermi_level_per_eV_per_atom": 0.3, "mean_states_per_eV_per_atom_in_ranges_from_the_fermi_level": {"−1.5 to 0 eV": 0.78, "−0.3 to 0 eV": 0.43, "0 to 0.3 eV": 0.25, "0 to 1.5 eV": 0.2}, "shares_at_the_fermi_level_percent": {"Rh 4d": 36, "Si 3p": 33, "Ni 3d": 18, "the rest": 14}, "states_at_the_fermi_level_per_eV_per_atom_of_its_element": {"Ni 3d": 0.21, "Rh 4d": 0.42, "Si 3p": 0.19}}, "structure": {"cell": {"a": 3.176, "c": 4.914}, "sites": [["Ni", "1a", 0, 0, 0], ["Rh", "1b", 0.5, 0.5, 0.3424], ["Si", "1a", 0, 0, 0.5325], ["Si", "1b", 0.5, 0.5, 0.842]], "relaxed_in": "r²SCAN", "starting_structure": "a calculated one from the Alexandria database"}, "ground_state": {"method": "r²SCAN", "program": "our DFT code", "energy_above_hull_meV_per_atom": 94, "magnetic_order": "none"}, "notes_on_the_results": {"notes": ["Within 1.5 eV of the Fermi level the density of states, per eV and atom and averaged over about 0.1 eV, is highest (1.52) at −1.30 eV. Within 1.5 eV of the Fermi level it is lowest (0.14) at +0.80 eV."]}, "run_times": {"this_property": ["Our DFT code, r²SCAN single point with density of states (4 atoms, 847 k-points, 6,174-point k-mesh for the density of states): 32 s on 4 vCPUs (AMD EPYC)."]}}